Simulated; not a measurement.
{"formula": "LaNiF5", "space_group": "C2/c", "property": "orbital make-up of the electronic states", "method": {"name": "r²SCAN+U (U = 2.4 eV on Ni), with Löwdin's projections of the states", "program": "our DFT code", "known_error": "In our tests on eleven compounds of Cr to Ni, VASP's U, which acts on other orbitals than our DFT code's, gave the d states 1 to 9 points more of the valence edge, in one made the lowest empty state another band's, and moved the d states' centre up by up to 0.4 eV and the anion's p down by up to 0.6 in the five where those were compared, while another choice of orbitals often changes a share by 10 to 60% of itself."}, "notes": ["Our DFT code projects the states on free atoms' orbitals, made orthogonal by Löwdin's method, and our own script averages over energy, so counts and shares are approximate.", "A shell's centre is the mean energy of the middle 80% of its filled states, over all its element's atoms, and its marks are the means around their 10% and 90% points. Its count includes its share of the bonds, so a formally empty shell has one too.", "What a shell has below the lowest energy that is counted, as in the 2s bands of N, O and F, is left out, so its count can be short.", "Energies are from the valence-band top, and states are counted down to −12 eV. A shell may have gaps between its marks, so its centre is a mean and needn't be a level. Weight in a distant band can pull a mark far out, and the centre too.", "The U lowers the filled states of the shell that it acts on and raises the empty ones, so these figures depend on its size.", "The shares of the highest filled and the lowest empty state are means over any states that are degenerate with them. Those within 0.3 eV can differ, since a flatter band nearby can outweigh that state.", "The rest of the states lies in shells that aren't named, such as most elements' outer s, or in no orbital, as between the atoms. Most metals' empty p shells aren't projected on, so their neighbours' counts and shares take in part of that weight.", "The d shell of La is wide enough to take in part of the neighbours' states, so its weight in the filled states can be too high.", "The f shell of La is empty in the free atom, so its count is mixed in from other states, and its weight in the filled states depends much on the projection.", "r²SCAN puts the empty f levels of La too low, so their share of the lowest empty states can be too high.", "The remaining notes are on the crystal's structure and ground state.", "In our tests on five chlorides and bromides, the gap in r²SCAN with a U was up to 1.5 eV too narrow. We have tested no fluoride, whose gap may be several eV too narrow.", "r²SCAN+U can choose the wrong magnetic order, or give one to a crystal that really has none."], "values": {"filled_shells": {"La 5d": {"electrons_per_atom": 0.9, "centre_eV": -3.21, "lower_mark_eV": -4.6, "upper_mark_eV": -1.5}, "La 4f": {"electrons_per_atom": 0.2, "centre_eV": -2.46, "lower_mark_eV": -3.8, "upper_mark_eV": -0.8}, "Ni 3d": {"electrons_per_atom": 8.1, "centre_eV": -1.42, "lower_mark_eV": -4.3, "upper_mark_eV": -0.1}, "F 2p": {"electrons_per_atom": 5.6, "centre_eV": -2.64, "lower_mark_eV": -4.2, "upper_mark_eV": -1.2}}, "shares_within_0.3_eV_of_the_valence_band_top_percent": {"Ni 3d": 69, "F 2p": 28, "La 5d": 1, "the rest": 1}, "shares_within_0.3_eV_of_the_conduction_band_bottom_percent": {"Ni 3d": 84, "F 2p": 6, "La 4f": 5, "La 5d": 2, "the rest": 3}, "shares_of_the_highest_filled_state_percent": {"Ni 3d": 76, "F 2p": 24}, "shares_of_the_lowest_empty_state_percent": {"Ni 3d": 87, "F 2p": 5, "La 4f": 3, "La 5d": 3, "the rest": 2}}, "structure": {"cell": {"a": 9.32, "b": 6.682, "c": 7.938, "beta": 115.23}, "sites": [["La", "4e", 0, 0.442, 0.25], ["Ni", "4a", 0, 0, 0], ["F", "4e", 0, 0.0798, 0.25], ["F", "8f", 0.0108, 0.3007, 0.9694], ["F", "8f", 0.2315, 0.022, 0.6181]], "relaxed_in": "r²SCAN+U (U = 2.4 eV on Ni)", "starting_structure": "a calculated one from the Alexandria database"}, "ground_state": {"method": "r²SCAN+U", "program": "our DFT code", "energy_above_hull_meV_per_atom": 108, "magnetic_order": "antiferromagnetic"}, "run_times": {"this_property": ["Our DFT code, r²SCAN+U single point with density of states (14 atoms, 100 k-points, 968-point k-mesh for the density of states, spin-polarised): 1.8 min on 16 vCPUs (AMD EPYC)."]}}